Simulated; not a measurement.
{"formula": "MgMnF6", "space_group": "P-31c", "property": "orbital make-up of the electronic states", "method": {"name": "r²SCAN+U (U = 1.7 eV on Mn), with Löwdin's projections of the states", "program": "our DFT code", "known_error": "In our tests on eleven compounds of Cr to Ni, VASP's U, which acts on other orbitals than our DFT code's, gave the d states 1 to 9 points more of the valence edge, in one made the lowest empty state another band's, and moved the d states' centre up by up to 0.4 eV and the anion's p down by up to 0.6 in the five where those were compared, while another choice of orbitals often changes a share by 10 to 60% of itself."}, "notes": ["Our DFT code projects the states on free atoms' orbitals, made orthogonal by Löwdin's method, and our own script averages over energy, so counts and shares are approximate.", "A shell's centre is the mean energy of the middle 80% of its filled states, over all its element's atoms, and its marks are the means around their 10% and 90% points. Its count includes its share of the bonds, so a formally empty shell has one too.", "What a shell has below the lowest energy that is counted, as in the 2s bands of N, O and F, is left out, so its count can be short.", "Energies are from the valence-band top, and states are counted down to −12 eV. A shell may have gaps between its marks, so its centre is a mean and needn't be a level. Weight in a distant band can pull a mark far out, and the centre too.", "The U lowers the filled states of the shell that it acts on and raises the empty ones, so these figures depend on its size.", "The shares of the highest filled and the lowest empty state are means over any states that are degenerate with them. Those within 0.3 eV can differ, since a flatter band nearby can outweigh that state.", "The rest of the states lies in shells that aren't named, such as most elements' outer s, or in no orbital, as between the atoms. Most metals' empty p shells aren't projected on, so their neighbours' counts and shares take in part of that weight.", "The remaining notes are on the crystal's structure and ground state.", "In our tests on five chlorides and bromides, the gap in r²SCAN with a U was up to 1.5 eV too narrow. We have tested no fluoride, whose gap may be several eV too narrow.", "r²SCAN+U can choose the wrong magnetic order, or give one to a crystal that really has none."], "caution": "The crystal's structure or ground state is in some doubt; see the notes after the results.", "structure": {"cell": {"a": 4.82, "c": 8.969}, "sites": [["Mg", "2c", "1/3", "2/3", 0.25], ["Mn", "2b", 0, 0, 0], ["F", "12i", 0.0226, 0.3165, 0.1172]], "relaxed_in": "r²SCAN+U (U = 1.7 eV on Mn)", "starting_structure": "a calculated one from the Alexandria database"}, "values": {"filled_shells": {"Mn 3d": {"electrons_per_atom": 4.5, "centre_eV": -3.44, "lower_mark_eV": -4.8, "upper_mark_eV": -0.3}, "F 2p": {"electrons_per_atom": 5.6, "centre_eV": -1.94, "lower_mark_eV": -4.2, "upper_mark_eV": -0.5}}, "shares_within_0.3_eV_of_the_valence_band_top_percent": {"F 2p": 75, "Mn 3d": 23, "the rest": 1}, "shares_within_0.3_eV_of_the_conduction_band_bottom_percent": {"Mn 3d": 60, "F 2p": 35, "the rest": 5}, "shares_of_the_highest_filled_state_percent": {"F 2p": 75, "Mn 3d": 24, "the rest": 1}, "shares_of_the_lowest_empty_state_percent": {"Mn 3d": 61, "F 2p": 33, "the rest": 6}}, "ground_state": {"method": "r²SCAN+U", "program": "our DFT code", "energy_above_hull_meV_per_atom": 12, "magnetic_order": "antiferromagnetic", "kind_of_order_is_decided_in_this_method": false}, "notes_on_the_results": {"notes": ["The remaining notes are on the crystal's structure and ground state.", "The crystal lies 12 meV per atom above another structure of this formula, one from the Materials Project in space group R-3.", "The magnetic order is undecided, since the lowest states are too close to rank with confidence.", "The gap depends on the order: in r²SCAN+U and on the same k-points, another state, with a net moment of 3.0 μB per formula unit, has a gap that is 0.30 eV narrower."]}, "run_times": {"this_property": ["Our DFT code, r²SCAN+U single point with density of states (16 atoms, 108 k-points, 1,183-point k-mesh for the density of states, spin-polarised): 27 s on 16 vCPUs (AMD EPYC)."]}}